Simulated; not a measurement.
{"formula": "La2Ti3O9", "space_group": "P-1", "property": "electric field gradients and quadrupole couplings", "method": {"name": "r²SCAN", "program": "dft", "known_error": "In our tests on 74 crystals, 83 quadrupole couplings of various elements lay typically 10% from the measured ones, and within 25% four times in five, though small ones can be far off."}, "notes": ["The gradients are for atoms at rest. Vzz is the tensor's principal value of largest size. A coupling is the size of eQVzz/h, for the isotope's tabulated quadrupole moment Q (Stone, IAEA, INDC(NDS)-0833, 2021). A site's number counts its element's sites in the structure's order.", "The remaining notes are on the crystal's structure and ground state.", "In a wide-gap oxide of Ti, V, Nb, Ta, Mo or W, the gap in r²SCAN is typically 0 to 15% below the measured edge of absorption, by our tests."], "caution": "Some of these results are doubtful; see the notes after them.", "structure": {"cell": {"a": 5.839, "b": 7.977, "c": 8.858, "alpha": 108.43, "beta": 107.52, "gamma": 90.92}, "sites": [["La", "2i", 0.1206, 0.1924, 0.2147], ["La", "2i", 0.1937, 0.8171, 0.4193], ["Ti", "2i", 0.2378, 0.5218, 0.0058], ["Ti", "2i", 0.343, 0.4946, 0.6566], ["Ti", "2i", 0.424, 0.078, 0.8505], ["O", "2i", 0.005, 0.6703, 0.0555], ["O", "2i", 0.1191, 0.0055, 0.6908], ["O", "2i", 0.1572, 0.5655, 0.7953], ["O", "2i", 0.1448, 0.3072, 0.4988], ["O", "2i", 0.286, 0.9958, 0.0018], ["O", "2i", 0.3457, 0.5408, 0.2395], ["O", "2i", 0.4222, 0.6771, 0.6017], ["O", "2i", 0.4217, 0.9757, 0.3115], ["O", "2i", 0.4449, 0.3241, 0.9324]], "relaxed_in": "r²SCAN", "starting_structure": "a calculated one from the Materials Project"}, "values": {"sites": {"La1": {"Vzz_1e21_V_per_m2": 13.0, "asymmetry": 0.84, "Vzz_axis": "at 86° to its shortest bond (to O)", "isotope": "139La", "quadrupole_coupling_size_MHz": 64.8, "highest_NQR_line_MHz": 12.8}, "La2": {"Vzz_1e21_V_per_m2": 19.1, "asymmetry": 0.69, "Vzz_axis": "at 83° to its shortest bond (to O)", "isotope": "139La", "quadrupole_coupling_size_MHz": 95.1, "highest_NQR_line_MHz": 19.3}, "Ti1": {"Vzz_1e21_V_per_m2": 2.74, "asymmetry": 0.56, "isotope": "49Ti", "quadrupole_coupling_size_MHz": 16.4, "highest_NQR_line_MHz": 3.39}, "Ti2": {"Vzz_1e21_V_per_m2": -7.39, "asymmetry": 0.31, "isotope": "49Ti", "quadrupole_coupling_size_MHz": 44.1, "highest_NQR_line_MHz": 9.37}, "Ti3": {"Vzz_1e21_V_per_m2": 5.37, "asymmetry": 0.19, "isotope": "49Ti", "quadrupole_coupling_size_MHz": 32.1, "highest_NQR_line_MHz": 6.84}, "O1": {"Vzz_1e21_V_per_m2": 1.2, "asymmetry": 0.27, "isotope": "17O", "quadrupole_coupling_size_MHz": 0.745, "highest_NQR_line_MHz": 0.22}, "O2": {"Vzz_1e21_V_per_m2": 1.61, "asymmetry": 0.27, "isotope": "17O", "quadrupole_coupling_size_MHz": 0.998, "highest_NQR_line_MHz": 0.295}, "O3": {"Vzz_1e21_V_per_m2": -1.11, "asymmetry": 0.62, "isotope": "17O", "quadrupole_coupling_size_MHz": 0.685, "highest_NQR_line_MHz": 0.193}, "O4": {"Vzz_1e21_V_per_m2": -1.12, "asymmetry": 0.81, "isotope": "17O", "quadrupole_coupling_size_MHz": 0.695, "highest_NQR_line_MHz": 0.19}, "O5": {"Vzz_1e21_V_per_m2": 1.31, "asymmetry": 0.79, "isotope": "17O", "quadrupole_coupling_size_MHz": 0.813, "highest_NQR_line_MHz": 0.223}, "O6": {"Vzz_1e21_V_per_m2": -0.96, "asymmetry": 0.9, "isotope": "17O", "quadrupole_coupling_size_MHz": 0.594, "highest_NQR_line_MHz": 0.16}, "O7": {"Vzz_1e21_V_per_m2": -1.4, "asymmetry": 0.38, "isotope": "17O", "quadrupole_coupling_size_MHz": 0.867, "highest_NQR_line_MHz": 0.253}, "O8": {"Vzz_1e21_V_per_m2": 0.83, "asymmetry": 0.62, "isotope": "17O", "quadrupole_coupling_size_MHz": 0.515, "highest_NQR_line_MHz": 0.145}, "O9": {"Vzz_1e21_V_per_m2": 2.74, "asymmetry": 0.84, "isotope": "17O", "quadrupole_coupling_size_MHz": 1.7, "highest_NQR_line_MHz": 0.461}}}, "ground_state": {"method": "r²SCAN", "program": "dft", "energy_above_hull_meV_per_atom": 46, "magnetic_order": "none"}, "notes_on_the_results": {"notes": ["Where the asymmetry is near 1, Vzz's sign and axis say little.", "The remaining notes are on the crystal's structure and ground state.", "Another structure of this formula, one from the Materials Project in space group C2, lies 16 meV per atom below the crystal."]}, "run_times": {"this_property": ["r²SCAN single point with electric field gradients (28 atoms, 112 k-points): 22 s on 16 vCPUs (AMD EPYC)."]}}